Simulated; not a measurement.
{"step": "CH3F* → CH3* + F*", "face": "CoSi(100)", "about": "Part of a network of reactions for the thermal atomic layer deposition of CoSi on itself. The slab was cut from the crystal at rev-vdW-DF2's lattice (a = 4.419 Å), and is 7.5 Å thick, with its lowest 50% of atoms held and Co and Si outermost. In rev-vdW-DF2 it had the lowest surface energy, by only 1 to 3%, of 29 endings of 6 low-index faces that aren't polar, each in its smallest cell, at chemical potentials midway between those of the film's equilibria with its two neighbouring solids. In rev-vdW-DF2's tests of this slab with Cl, CO and an adatom, a finer k-mesh than the energies' moved an energy of adsorption by up to 0.008 eV (0.5%), a wider cell (where the site was the same) by 0.005 eV (0.3%), and more held layers by 0.01 eV (0.7%), where the percentages are of those energies' mean size. The clean slab has no moment in rev-vdW-DF2, but r²SCAN+rVV10 has a magnetic state that is 20 meV an atom lower, which isn't used.", "method": "Plane-wave PAW DFT in our DFT code. rev-vdW-DF2 made the structures and vibrations, from starts that learned potentials proposed, and r²SCAN+rVV10, optB88-vdW and RPBE are single points on those structures. optB88-vdW is close kin to rev-vdW-DF2, so their agreement shows little, and RPBE has no dispersion, so it binds large fragments too weakly. A star marks what is adsorbed. Each fragment is alone in its cell on a clean face, where a film that grows is crowded and rough. Energies are electronic, with no zero-point energy unless they say so. The slab is Co48Si48, with its lowest 48 atoms held, in a cell of 1.17 nm² by 25 Å, with a dipole correction. Its k-mesh is 2×2 shifted for structures and 3×3 for energies, which are extrapolated from a Gaussian smearing of 0.2 eV. Each energy had a search for lower electronic states. rev-vdW-DF2's also tested for a magnet, and the other methods have spin only where it found one. Wavenumbers are with the slab held still, so by the reduced mass the stretch of a bond to one of its atoms is too low, by up to about half where that atom is much the lighter. Reactants and products are each at their lowest found, and apart, from runs that aren't among those timed here. Free molecules and solids were relaxed in rev-vdW-DF2 too, in cells and meshes of their own, and each method has one cutoff for them and the slab. Atoms count as bonded within 1.22 times the sum of their covalent radii plus 0.1 Å, and hollows of different stacking aren't told apart.", "search": "The learned potential PET-MAD began 18 scans and 40 guesses with the bonds half made, and refined the lowest, which it also tried at 24 other places. Another learned potential climbed from 32 copies of the lowest tops. DFT tried 4 of the lowest paths, and a lower one may exist. Moves between sites and conformers are taken to be faster than the step. One calculator jumped between all these structures, which is the likely cause of any warning on its trajectory's energy.", "known_errors": ["Against 15 barriers of small molecules on Ru, Rh, Ir and NiAl, derived from measurements (three are those of functionals that match molecular beams, one of them RPBE), the mean absolute error was 0.41 eV (46% of the mean size) in rev-vdW-DF2, 0.50 (55%) in r²SCAN+rVV10, 0.35 (39%) in optB88-vdW and 0.16 (18%) in RPBE. On average rev-vdW-DF2 put the 7 from the gas 0.56 eV (77%) too low, the 5 splittings on the surface 0.29 eV (31%) too low and the 3 recombinations 0.28 eV (22%) too high. In rev-vdW-DF2, 29 differences between them of over 0.2 eV (0.87 on average) were 58% off, and 86% had the right sign. So rev-vdW-DF2 missed our pass mark (0.2 eV and 25%, with differences under 50% off and 85% right in sign). RPBE met it. Trends between faces are barely tested. No measured case had a halogen, a precursor or a large ligand, or was on Mo or a silicide.", "A random 162 steps were searched again on PET-MAD alone, about three times as hard and from another seed. In rev-vdW-DF2 its top was over 0.1 eV lower (about 14% of a typical barrier) in 24, and that much higher in 11. Only 10 of the lower ones were converged saddles that lead to the products, and those were at most 0.5 eV lower.", "As a test of the program alone, VASP made r²SCAN+rVV10 single points on the same structures for 1099 steps of smaller fragments without spin. Its barriers differed from our DFT code's by a mean 0.004 eV (0.6% of their mean size), and by at most 0.03."], "outcome": "The top is a saddle that was converged on DFT's forces, with a negative curvature along its mode. DFT relaxations from its two sides gave the structures before and after it. Those could stop at 0.05 eV/Å, so either may be a shelf and no true minimum.", "top_above_the_reactants_eV": {"rev-vdW-DF2": 0.89, "r²SCAN+rVV10": 0.93, "optB88-vdW": 0.98, "RPBE": 1.1, "range": "0.21 eV, 22% of their mean size (0.09 eV without RPBE)"}, "top_above_the_free_molecule_eV": {"rev-vdW-DF2": 0.54, "r²SCAN+rVV10": 0.44, "optB88-vdW": 0.58, "RPBE": 1.16, "range": "0.72 eV, 106% of their mean size (0.14 eV without RPBE)", "signs": "agree"}, "reaction_energy_eV": {"rev-vdW-DF2": -1.73, "r²SCAN+rVV10": -1.91, "optB88-vdW": -1.72, "RPBE": -1.6, "range": "0.31 eV, 18% of their mean size (0.19 eV without RPBE)", "signs": "agree"}, "rates": {"about": "By transition-state theory, at kT/h over the highest in free energy of the top and the two sides, with no tunnelling, diffusion or count of equivalent paths. Where two fragments meet, a constant is per site, and is to be multiplied by both coverages. The adsorbate's atoms vibrate harmonically on a rigid slab, with imaginary modes and those under 50 cm⁻¹ raised to that, which understates the entropy of what is loosely bound.", "°C": [200, 300, 400], "forward": {"rev-vdW-DF2_zero_point_change_to_the_top_eV": -0.12, "rev-vdW-DF2_prefactor_over_the_top_at_300_°C_per_s": "2.2e+11", "log10_rate_constant_per_s": {"rev-vdW-DF2": [3.1, 4.5, 5.5], "r²SCAN+rVV10": [2.7, 4.2, 5.3], "optB88-vdW": [2.2, 3.8, 4.9], "RPBE": [0.9, 2.7, 4.0], "range": [2.2, 1.8, 1.5], "range_without_RPBE": [0.9, 0.7, 0.6]}}, "backward": {"rev-vdW-DF2_zero_point_change_to_the_top_eV": -0.04, "rev-vdW-DF2_prefactor_over_the_top_at_300_°C_per_s": "6.8e+12", "log10_rate_constant_per_s": {"rev-vdW-DF2": [-14.7, -9.9, -6.5], "r²SCAN+rVV10": [-17.0, -11.7, -8.1], "optB88-vdW": [-15.5, -10.5, -7.0], "RPBE": [-15.6, -10.6, -7.1], "range": [2.3, 1.8, 1.6], "range_without_RPBE": [2.3, 1.8, 1.6]}}, "from_the_gas": {"about": "Of an ideal gas that is trapped at every collision, and then either leaves or takes this step, on 15 sites a nm².", "collisions_per_site_and_s_at_10_Pa": [14000.0, 13000.0, 12000.0], "log10_chance_per_collision": {"rev-vdW-DF2": [-8.5, -7.5, -6.8], "r²SCAN+rVV10": [-7.5, -6.7, -6.1], "optB88-vdW": [-9.0, -7.9, -7.1], "RPBE": [-15.2, -13.0, -11.5], "range": [7.7, 6.3, 5.4], "range_without_RPBE": [1.5, 1.2, 1.0]}}}, "in_rev-vdW-DF2": {"apart": {"CH3F*": "no bond to the slab", "CH3*": "C to 1 Co and 1 Si; H to 1 Co", "F*": "F to 1 Si"}, "along_the_path": {"before": {"eV_against_the_top_on_the_structures_mesh": -0.76, "parting_C1–F5_Å": 1.39, "bonded": "no bond to the slab"}, "top": {"eV_against_the_top_on_the_structures_mesh": 0.0, "parting_C1–F5_Å": 1.63, "bonded": "C to 1 Co; H to 1 Co; F to 1 Si"}, "after": {"eV_against_the_top_on_the_structures_mesh": -2.13, "parting_C1–F5_Å": 3.04, "bonded": "C to 1 Co; F to 1 Si"}}, "at_the_top": {"bonds_to_the_slab_Å": {"C1–Co(s)": [2.09], "H3–Co(s)": [1.56], "F5–Si(s)": [1.97]}, "own_bonds_Å": {"C1–H2": 1.09, "C1–H3": 1.24, "C1–H4": 1.1, "C1–F5": 1.63}, "bader_charge_e": -0.33, "bader_charges_e": {"C1": 0.12, "H2": 0.09, "H3": 0.03, "H4": 0.08, "F5": -0.66}, "work_function_eV": {"clean": 4.79, "with_it": 4.33}, "d_band_centre_of_the_bonded_atoms_when_clean_eV": -1.05, "largest_move_of_a_slab_atom_Å": 0.13, "wavenumbers_cm-1": "414i 98 140 157 263 344 402 769 1047 1199 1344 1565 1876 2979 3096", "structure_Å": "C1 0.00 0.00 2.06; H2 -1.06 -0.18 2.27; H3 0.36 1.05 1.49; H4 0.54 0.23 2.99; F5 0.59 -1.52 1.93; Co(s) -0.05 0.60 0.06; Si(s) 1.00 -1.58 0.01"}}, "notes": ["No barrier was sought between the gas and its adsorbed state."], "run_times": ["a search for a fragment's poses with the learned potential PET-MAD (101 atoms): 281 s on 16 vCPUs (AMD EPYC).", "a search for a step's saddles with the learned potential PET-MAD (101 atoms): 3,223 s on 16 vCPUs (Intel Xeon).", "rev-vdW-DF2 search for a saddle and its ends in our DFT code, with the learned potential PET-MAD choosing the steps, 2 runs (101 atoms): 705 to 2,038 s each on 16 vCPUs (Intel Xeon).", "rev-vdW-DF2 relaxation of a slab in our DFT code (96 atoms): 26 s on 16 vCPUs (AMD EPYC).", "rev-vdW-DF2 single point on a slab in our DFT code, with a search for lower electronic states, 3 runs (96 to 101 atoms): 18 to 516 s each on 16 vCPUs (AMD EPYC).", "r²SCAN+rVV10 single point on a slab in our DFT code, with a search for lower electronic states, 2 runs (96 to 101 atoms): 173 to 175 s each on 16 vCPUs (AMD EPYC).", "optB88-vdW single point on a slab in our DFT code, with a search for lower electronic states, 2 runs (96 to 101 atoms): 42 to 60 s each on 16 vCPUs (AMD EPYC).", "RPBE single point on a slab in our DFT code, with a search for lower electronic states, 2 runs (96 to 101 atoms): 36 to 61 s each on 16 vCPUs (AMD EPYC, Intel Xeon).", "searches for saddles and their ends with a learned potential, and not DFT (101 atoms): 35 s on one shared H100.", "rev-vdW-DF2 force constants of an adsorbate by finite differences in our DFT code (101 atoms): 552 s on 16 vCPUs (AMD EPYC)."]}